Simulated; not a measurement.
{"compound": "Hf(C9H18NO)3(NMe2)", "formula": "C29H60HfN4O3", "g_per_mol": 691.3, "ligands_with_charges_guessed_from_their_bond_lengths": {"C9H18NO": "CC(C)(C)N=C([O-])C(C)(C)C, bound 1 by 1 O, 2 by 1 N and 1 O in the start", "NMe2": "C[N-]C, bound by 1 N in the start"}, "crystal": "This packing is hypothetical. The start is the measured structure of Zr(C9H18NO)3(NMe2) (at 150 K, Amanda L. Catherall et al., 2016, doi:10.1039/C6TC03631G; COD 7235120), with its Zr replaced by Hf. A real crystal of the compound, if there is one, may pack or join in another way, which would probably make it less volatile. Some of its sites were disordered, and only one of each was kept. As it's used here, it's in P2_1/c and is made of molecules, with 4 C29H60HfN4O3 in a primitive cell.", "method": "Plane-wave PAW DFT in VASP 6.6.1, at 520 eV, without spin–orbit coupling. rev-vdW-DF2 relaxed the crystal, with its cell and in its starting symmetry unless a mode at Γ proved clearly unstable, and the free molecule. r²SCAN-D4, r²SCAN+rVV10 and, in all but the dearest crystals, PBE0-D4 are single points on those structures. The compound is taken to stay this crystal and to evaporate whole: melting, other crystal forms, the loss of a ligand and decomposition weren't calculated, so a value doesn't show that it can be sublimed. Each molecule is in a cube that keeps it over 9 Å from its images, with a dipole correction. The crystal's k-mesh is 2×1×1 for its energies, in a primitive cell of 10.8×17.2×17.8 Å, and repeats over at least 10.5 Å for its relaxation. PBE0's exact exchange is cut off at 7 Å in both phases. No larger or smaller molecule was tried in the vapour. Its vibrations weren't calculated, so it has no vapour pressure, and the crystal's stability is untested.", "known_errors": ["In a check against measurements, rev-vdW-DF2 met our marks for enthalpies and temperatures, but missed our mark for changes between like compounds. They're mostly halides, carbonyls, cyclopentadienyls and β-diketonates, with no amide or alkoxide. Some vibrations, single points and gases' shapes were redone after its first scores.", "On 69 measured crystals the enthalpy's mean error was 13% in rev-vdW-DF2, 13% in r²SCAN-D4, 19% in r²SCAN+rVV10 and 11% in PBE0-D4, with biases of +8%, +3%, +17% and +3%. Part of that is the measurements', as two of one compound differ by 13% on average, in the 39 that have several. In rev-vdW-DF2 the change between 92 like pairs was off by 14 kJ/mol (81% of its mean size), with the right sign in 40 of the 53 changes of 10 kJ/mol or more.", "On 29, the kelvins at which a measured pressure is reached were off by 8%, 12%, 8% and 12%, in that order of methods, and the pressures by a mean 1.0, 1.6, 1.0 and 1.7 powers of ten. For the 16 metal-organics, hypothetical packings included, log10 of the calculated pressure over the measured one averaged +1.2, +1.9, +0.1 and +2.4, and 9 M(acac)3's entropies of sublimation were 12 to 20% too high, which r²SCAN+rVV10's high enthalpies offset.", "Hypothetical packings were off by 24% in 25 enthalpies and 15% in 6 temperatures, in rev-vdW-DF2. The worst temperature, ZrBr4's, was off by -44%.", "A second DFT program, our DFT code, repeated 44 early crystals' static energies on the same structures. It differed by a mean 1.5% in r²SCAN+rVV10, but was always lower in rev-vdW-DF2: by 4 to 7% for compounds with carbon, and by up to 18% for halides.", "In small crystals, 680 eV (six tested) or finer grids (five) moved the static energies by 0.6% at most. Another 3 Å on the least vacuum and the mesh's least repeat (eleven) moved them by up to 0.3%, or 2% in SbI3. A larger cell for the vibrations moved six crystals' entropies by up to 1.6%, and their lowest optical modes by up to 7%, but in 39 whose first cell had forces of over 0.04 eV/Å it moved the entropy by up to 6%, and in 17 of those a low mode by 10 to 58%. ", "For a random 30 early molecules of over 35 atoms, a longer search of the gas's shapes, from another seed, gained at most 0.6 kJ/mol (0.3% of the static energy). "], "spin": {"net_unpaired_electrons": "0", "about": "No other spin of the crystal's own molecule was calculated."}, "sublimation": [{"change": "Hf(C9H18NO)3(NMe2), crystal → Hf(C9H18NO)3(NMe2), gas", "static_energy_kJ_per_mol": {"rev-vdW-DF2": 157.4, "r²SCAN-D4": 132.6, "r²SCAN+rVV10": 162.1, "PBE0-D4": 123.2, "range": "38.9 kJ/mol, 27% of their mean size"}, "enthalpy_at_298_K_kJ_per_mol_guessed_as_2RT_less": {"rev-vdW-DF2": 152.5, "r²SCAN-D4": 127.6, "r²SCAN+rVV10": 157.2, "PBE0-D4": 118.2, "range": "39.0 kJ/mol, 28% of their mean size"}}], "parts_of_the_first_static_energy_kJ_per_mol": {"parting_the_rigid_molecules_in_rev-vdW-DF2": 170.2, "their_relaxing_in_the_gas_in_rev-vdW-DF2": -12.8, "the_D4_term_of_r²SCAN-D4": 100.6, "the_D4_term_of_PBE0-D4": 151.5}, "in_rev-vdW-DF2": {"mean_bonds_Å": {"relaxed_crystal": {"Hf–O": 2.084, "Hf–N": 2.22}, "gas": {"Hf–O": 2.075, "Hf–N": 2.231}}, "crystal": {"density_g_per_cm3": 1.393, "short_contacts_between_molecules_Å": {"H···H": 2.18, "C···H": 2.81, "C···C": 3.54}, "space_group": "P2_1/c", "hall_symbol": "-P 2ybc", "cell_Å_and_degrees": [10.796, 17.169, 20.725, 90.0, 120.89, 90.0], "fractional_sites": "Hf 0.6384 0.1998 0.7375; O 0.7624 0.2363 0.8426; O 0.6135 0.3160 0.7006; O 0.6663 0.0751 0.7367; N 0.8367 0.3103 0.9520; N 0.5193 0.2302 0.6095; N 0.8287 0.1480 0.7333; N 0.4526 0.1715 0.7353; C 0.8182 0.2460 0.9171; C 0.3836 0.0983 0.7325; C 0.8327 0.4455 0.9797; C 0.6322 0.3921 0.8590; C 0.8812 0.4082 0.8776; C 0.9483 0.1844 0.0459; C 0.7110 0.1325 0.9443; C 0.9349 0.1129 0.9373; C 0.2685 0.1949 0.5131; C 0.4698 0.0997 0.5599; C 0.4627 0.2050 0.4773; C 0.0855 0.1876 0.8126; C 0.9066 0.2682 0.7067; C 0.9859 0.1457 0.6762; C 0.5876 0.4425 0.6166; C 0.3888 0.3846 0.4997; C 0.3553 0.4056 0.6094; C 0.7891 0.9375 0.7733; C 0.0214 0.9919 0.7970; C 0.8148 0.9688 0.6636; C 0.7954 0.3874 0.9159; C 0.8552 0.1691 0.9614; C 0.4292 0.1858 0.5393; C 0.9526 0.1836 0.7326; C 0.4642 0.3819 0.5855; C 0.8569 0.9954 0.7435; C 0.5297 0.3045 0.6266; C 0.7902 0.0763 0.7381; C 0.3704 0.2376 0.7378; H 0.4529 0.0491 0.7371; H 0.2779 0.0919 0.6793; H 0.3614 0.0938 0.7792; H 0.8127 0.5060 0.9587; H 0.7657 0.4337 0.0047; H 0.9468 0.4397 0.0242; H 0.5982 0.4535 0.8464; H 0.6042 0.3630 0.8061; H 0.5717 0.3650 0.8828; H 0.8536 0.4677 0.8541; H 0.9979 0.4066 0.9189; H 0.8565 0.3676 0.8315; H 0.9717 0.1288 0.0768; H 0.0513 0.2123 0.0601; H 0.8928 0.2237 0.0646; H 0.7317 0.0780 0.9765; H 0.6527 0.1727 0.9610; H 0.6409 0.1192 0.8839; H 0.9643 0.0595 0.9718; H 0.8674 0.0959 0.8780; H 0.0352 0.1392 0.9455; H 0.2481 0.1738 0.5571; H 0.2314 0.2557 0.5005; H 0.2019 0.1602 0.4619; H 0.4037 0.0625 0.5106; H 0.4524 0.0814 0.6055; H 0.5844 0.0905 0.5783; H 0.4231 0.2621 0.4513; H 0.4115 0.1610 0.4324; H 0.5802 0.2024 0.5002; H 0.0556 0.2160 0.8504; H 0.1706 0.2228 0.8123; H 0.1306 0.1300 0.8355; H 0.8087 0.2699 0.6504; H 0.9935 0.2986 0.7040; H 0.8848 0.2998 0.7461; H 0.0308 0.0868 0.6923; H 0.0656 0.1813 0.6714; H 0.8880 0.1432 0.6199; H 0.6427 0.4470 0.6781; H 0.5421 0.4998 0.5918; H 0.6681 0.4269 0.6010; H 0.4647 0.3746 0.4801; H 0.3441 0.4437 0.4815; H 0.2985 0.3437 0.4713; H 0.2675 0.3626 0.5906; H 0.3069 0.4623 0.5841; H 0.4095 0.4113 0.6708; H 0.8341 0.8790 0.7764; H 0.8134 0.9537 0.8301; H 0.6713 0.9347 0.7364; H 0.0564 0.9308 0.8017; H 0.0521 0.0122 0.8538; H 0.0824 0.0255 0.7775; H 0.6963 0.9672 0.6269; H 0.8564 0.9093 0.6668; H 0.8588 0.0064 0.6374; H 0.3570 0.2344 0.7875; H 0.2609 0.2404 0.6867; H 0.4242 0.2932 0.7413"}, "gas": {"Hf(C9H18NO)3(NMe2)": {"search": "The learned potential OrbMol-v2 relaxed 40 shaken starts, with any groups turned, and no other isomer tried. DFT relaxed the shape that it has in the crystal's start, and the potential's lowest. The second ended lower, by 1.2 kJ/mol.", "ligand_atoms_at_bonding_distance": "Hf has 3 N and 3 O", "dipole_D": 6.16, "structure_Å": "Hf 0.355 0.397 0.204; O -0.706 -0.510 1.601; O 1.622 -1.272 0.018; O -0.745 2.099 -0.505; N -1.335 -1.879 3.408; N 1.891 0.229 -1.556; N -1.342 0.173 -1.356; N 1.417 1.737 1.305; C -1.391 -0.796 2.737; C 1.461 3.183 1.314; C -0.818 -4.105 4.131; C 1.002 -2.673 3.181; C -0.808 -3.595 1.682; C -3.103 -0.069 4.446; C -1.426 1.567 3.551; C -3.276 0.719 2.076; C 3.840 1.113 -2.914; C 1.910 2.516 -2.317; C 1.557 0.681 -3.964; C -3.111 -1.537 -1.095; C -0.885 -2.073 -2.078; C -2.466 -0.762 -3.435; C 2.766 -3.401 -0.952; C 3.171 -2.305 -3.130; C 4.615 -1.740 -1.110; C -2.787 3.662 -0.963; C -4.178 1.740 -1.664; C -2.429 2.708 -3.239; C -0.489 -3.036 3.078; C -2.303 0.347 3.209; C 2.320 1.078 -2.689; C -1.985 -0.998 -1.995; C 3.192 -2.071 -1.611; C -2.771 2.350 -1.775; C 2.238 -0.961 -1.122; C -1.641 1.450 -1.231; C 2.219 1.162 2.378; H 0.810 3.594 0.530; H 2.493 3.560 1.151; H 1.122 3.590 2.291; H -0.225 -5.018 3.967; H -0.605 -3.720 5.140; H -1.888 -4.363 4.088; H 1.619 -3.585 3.115; H 1.306 -2.000 2.369; H 1.207 -2.189 4.150; H -0.267 -4.542 1.519; H -1.888 -3.796 1.590; H -0.508 -2.889 0.899; H -3.747 0.768 4.765; H -3.736 -0.943 4.234; H -2.436 -0.341 5.275; H -2.061 2.403 3.887; H -0.724 1.323 4.366; H -0.842 1.905 2.682; H -3.936 1.540 2.403; H -2.735 1.053 1.179; H -3.908 -0.141 1.801; H 4.353 1.373 -1.975; H 4.255 0.172 -3.291; H 4.074 1.894 -3.654; H 2.431 2.837 -1.402; H 0.830 2.589 -2.135; H 2.179 3.205 -3.133; H 1.800 -0.336 -4.298; H 1.798 1.379 -4.782; H 0.473 0.734 -3.776; H -3.502 -2.480 -1.508; H -3.943 -0.828 -1.005; H -2.719 -1.738 -0.086; H -0.059 -1.727 -2.719; H -1.293 -3.002 -2.504; H -0.479 -2.305 -1.082; H -3.320 -0.079 -3.510; H -2.779 -1.725 -3.868; H -1.646 -0.367 -4.055; H 2.824 -3.350 0.142; H 3.436 -4.199 -1.308; H 1.734 -3.671 -1.223; H 2.156 -2.565 -3.472; H 3.828 -3.157 -3.364; H 3.523 -1.452 -3.719; H 5.029 -0.836 -1.572; H 5.285 -2.584 -1.344; H 4.611 -1.602 -0.018; H -3.597 4.303 -1.347; H -2.973 3.470 0.104; H -1.837 4.204 -1.048; H -4.911 2.486 -2.010; H -4.418 1.495 -0.618; H -4.320 0.839 -2.269; H -1.435 3.181 -3.297; H -3.170 3.432 -3.615; H -2.435 1.835 -3.903; H 1.883 1.521 3.373; H 3.291 1.427 2.269; H 2.153 0.061 2.382"}}}, "run_times": ["r²SCAN single point on a molecule, to choose its spin, in VASP (97 atoms): 62 s on 32 vCPUs (AMD EPYC).", "rev-vdW-DF2 relaxation of a crystal and its cell in VASP (388 atoms): 5,934 s on 32 vCPUs (Intel Xeon).", "single points on a crystal, up to r²SCAN+rVV10, in VASP (388 atoms): 1,881 s on 32 vCPUs (AMD EPYC).", "single points on a crystal, up to PBE0, in VASP (388 atoms): 9,435 s on 32 vCPUs (AMD EPYC).", "rev-vdW-DF2 single point on a molecule in its crystal's shape, in VASP (97 atoms): 190 s on 32 vCPUs (AMD EPYC).", "a search of a molecule's shapes, with the learned potential OrbMol-v2 (97 atoms): 553 s on 8 vCPUs (Intel Xeon).", "rev-vdW-DF2 relaxation of a molecule in VASP, 2 runs (97 atoms): 1,146 to 3,027 s each on 32 vCPUs (AMD EPYC).", "single points on a molecule, up to r²SCAN+rVV10, in VASP (97 atoms): 685 s on 32 vCPUs (AMD EPYC).", "single points on a molecule, up to PBE0, in VASP (97 atoms): 2,181 s on 32 vCPUs (AMD EPYC)."]}